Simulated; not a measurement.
{"formula": "BaAg2RuCl8", "space_group": "P-1", "property": "refractive index and optical absorption", "method": {"name": "r²SCAN+rVV10 by independent particles, moved to HSE06's gap, without excitons, local fields, phonons or spin–orbit coupling", "program": "dft", "known_error": "We have no test on magnets, and in our tests on 54 other crystals with direct gaps over 1.2 eV, it missed the refractive index measured below the gap by 3% on average."}, "notes": ["The onsets share the error of HSE06's gap. In our one test on a magnet of a 4d or 5d metal HSE06's gap was about 2 eV wider than the measured one, and in 44 magnetic insulators of 3d metals it missed by 0.7 eV on average.", "The remaining notes are on the crystal's structure and ground state.", "Without a U, the gap in r²SCAN+rVV10 of a compound with moments on an open d shell can be several times too narrow.", "r²SCAN+rVV10 can choose the wrong magnetic order, or give one to a crystal that really has none."], "caution": "Some of these results are doubtful; see the notes after them.", "structure": {"cell": {"a": 6.313, "b": 6.152, "c": 8.403, "alpha": 62.67, "beta": 90.03, "gamma": 83.88}, "sites": [["Ag", "2i", 0.478, 0.2472, 0.2319], ["Ba", "1a", 0, 0, 0], ["Ru", "1b", 0, 0, 0.5], ["Cl", "2i", -0.0027, 0.3315, 0.2072], ["Cl", "2i", 0.1703, 0.2214, 0.6132], ["Cl", "2i", 0.3251, 0.8339, 0.4509], ["Cl", "2i", 0.4648, 0.715, 0.0861]], "relaxed_in": "r²SCAN+rVV10", "starting_structure": "a calculated one from the Alexandria database"}, "values": {"refractive_index_at_long_wavelengths": 2.65, "electronic_permittivity": 7.04, "refractive_index_at_589_nm": 1.83, "refractive_index_at_589_nm_by_polarisation": {"at 14° from a": 1.81, "at 13° from c": 1.89, "nearly perpendicular to the ac plane": 1.92}, "birefringence_at_long_wavelengths": 0.446, "birefringence_at_589_nm": 0.106, "abbe_number": null, "onset_of_direct_absorption_at_1_per_μm_eV": 0.91, "onset_above_band_gap_eV": 0.02, "onset_of_direct_absorption_at_10_per_μm_eV": 1.0, "direct_absorption_at_589_nm_per_μm": 13, "efficiency_of_an_ideal_solar_cell_0.5_μm_thick_by_direct_absorption_percent": 28.9}, "ground_state": {"method": "r²SCAN+rVV10", "program": "dft", "energy_above_hull_meV_per_atom": 47, "magnetic_order": "antiferromagnetic"}, "notes_on_the_results": {"notes": ["Every transition is moved up by 0.67 eV, which makes the least direct gap 0.91 eV, as in HSE06. That is also its band gap, to within 0.02 eV.", "The transition across r²SCAN+rVV10's least direct gap is weak: its Kane energy 2|p|²/m is 0.04 eV, as a mean over polarisations. No transition at that point up to 3.0 eV higher has a mean Kane energy of 1 eV. But absorption is strong just above that gap, so the transition across the least direct gap doesn't describe the edge.", "The polarisations' onsets lie close together: their spread, from where one reaches 1 per μm to where all do, is 0.05 eV.", "Up to 8 eV, the mean ε₂, smoothed by 0.1 eV, has 5 peaks, of which the lowest in energy and the most prominent are 9.7 at 1.1 eV, 2.1 at 2.1 eV, 1.5 at 3.2 eV and 3.2 at 5.0 eV.", "Light of 589 nm lies above the direct gap, so the index there is the real part of a complex one, which we haven't tested and which can change fast with the wavelength. The mean index doesn't rise from 656 nm to 486, where it is 2.02 and 1.92, so it has no Abbe number.", "Sunlight (AM1.5G) offers 52.1 mA/cm² above the band gap of 0.89 eV, of which a film 500 nm thick on a mirror, with no reflection at its front, absorbs 52.0. With only the radiative loss of a perfect absorber with that gap, a film's efficiency would be 28.9%. That is as uncertain as the absorption near the edge.", "The shift exceeds the gap that it corrects, so the strength of the absorption near the edge is uncertain. Where that absorption is strong, the index is uncertain too, even at long wavelengths. In a magnet one shift for all transitions is crude, and those within an ion's own shell, which colour many such crystals, are missing.", "The remaining notes are on the crystal's structure and ground state.", "The crystal's relaxation moved far from the starting structure.", "The ground state leaves out spin–orbit coupling, which is strong on Ru, and can change or remove the moments, and with them the order and any gap."]}, "run_times": {"this_property": ["HSE06 single point with band energies, 3 runs (24 atoms, 18 k-points, spin-polarised): from 83 s (bands at 7 k-points) to 1.7 min (bands at 9 k-points) on 32 vCPUs (Intel Xeon), summing to 4.6 min.", "PBEsol+U single point, 2 runs (24 atoms, 6 k-points, spin-polarised): 18 to 19 s each on 4 vCPUs (Intel Xeon).", "PBEsol+U search for the lowest filling of the orbitals (24 atoms, 6 k-points, spin-polarised, light settings): 3.6 min on 4 vCPUs (Intel Xeon).", "r²SCAN+rVV10 single point with independent-particle optics (24 atoms, 192 k-points, 246 bands, k·p interpolation between the k-points, spin-polarised): 7.0 min on 16 vCPUs (Intel Xeon).", "r²SCAN+rVV10 single point with independent-particle optics (24 atoms, 192 k-points, 1 k-point for the optics, 50 empty bands, spin-polarised): 4.2 min on 16 vCPUs (Intel Xeon).", "Together these used 5.7 vCPU-hours."]}}